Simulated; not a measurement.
{"formula": "C10H6N2O4", "space_group": "C2/c", "property": "spin–orbit splittings at the band edges", "method": {"name": "r²SCAN with spin–orbit coupling", "program": "dft", "known_error": "In our tests on 11 semiconductors with no atom heavier than tellurium, r²SCAN's split-off energies were typically 5% under the measured ones (in Carrier and Wei, arXiv:cond-mat/0403409), while its gaps are usually too narrow, and its spin splittings have had only one test against measurement (Sakano et al., arXiv:1205.3005)."}, "notes": ["The bands, and so the gap, were made self-consistent with spin–orbit coupling, with no atom moved.", "The crystal has an inversion, which with time reversal keeps every level twofold, so no band's spins are split.", "Coordinates of k are in the reciprocal axes of the conventional cell.", "The remaining notes are on the crystal's structure and ground state.", "In a crystal of molecules, the gap in r²SCAN+rVV10 was typically 35 to 45% narrower than by G₀W₀ in our tests."], "values": {"r²SCAN_gap_without_the_coupling_eV": 2.5, "r²SCAN_gap_with_the_coupling_eV": 2.5, "valence_top_at": "Γ", "conduction_bottom_at": "near k = (0.42, 0, −0.46)", "valence_spin_splitting_meV": 0, "valence_spin_splitting_coefficient_α_eV_Å": 0, "conduction_spin_splitting_meV": 0, "conduction_spin_splitting_coefficient_α_eV_Å": 0}, "structure": {"cell": {"a": 10.319, "b": 11.502, "c": 7.736, "beta": 108.82}, "sites": [["C", "4e", 0, 0.0908, 0.25], ["C", "4e", 0, 0.8527, 0.25], ["C", "8f", 0.0668, 0.4057, 0.2616], ["C", "8f", 0.1071, 0.0309, 0.3758], ["C", "8f", 0.1068, 0.0893, 0.8773], ["C", "8f", 0.1159, 0.2835, 0.2738], ["H", "8f", 0.1332, 0.4797, 0.271], ["H", "8f", 0.1879, 0.1379, 0.9743], ["H", "8f", 0.1876, 0.0793, 0.4734], ["O", "8f", 0.068, 0.3239, 0.8896], ["O", "8f", 0.2309, 0.2484, 0.2994], ["N", "4e", 0, 0.2129, 0.25], ["N", "4e", 0, 0.7267, 0.25]], "relaxed_in": "r²SCAN+rVV10", "starting_structure": "a measured one from the Crystallography Open Database"}, "ground_state": {"method": "r²SCAN+rVV10", "program": "dft", "energy_above_hull_meV_per_atom": 398, "magnetic_order": "none"}, "notes_on_the_results": {"notes": ["Without the coupling, neither edge is a threefold level that lies clear of the other bands, so no split-off energy is given.", "The remaining notes are on the crystal's structure and ground state.", "Its volume ends 7% smaller than in the measured structure from which it began. The calculation leaves out thermal and zero-point expansion."]}, "run_times": {"this_property": ["r²SCAN single point, 2 runs (44 atoms): 4 s (3×3×3 k-mesh) and 7 s (96 k-points) on 16 vCPUs (AMD EPYC).", "r²SCAN single point with band energies, 2 runs (44 atoms, 3×3×3 k-mesh): 9 s (bands at 51 k-points) and 13 s (bands at 67 k-points) on 16 vCPUs (Intel Xeon).", "r²SCAN+SOC single point with band energies (44 atoms, 3×3×3 k-mesh, with a search for the band edges over many further k-points): 48 s on 16 vCPUs (Intel Xeon).", "Together these used 22 vCPU-minutes."]}}